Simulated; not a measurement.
{"formula": "K2SiN2", "space_group": "Ibam", "property": "refractive index and optical absorption", "method": {"name": "r²SCAN by independent particles, moved to HSE06's gap, without excitons, local fields, phonons or spin–orbit coupling", "program": "dft", "known_error": "In our tests on 54 crystals with direct gaps over 1.2 eV, it missed the refractive index measured below the gap by 3% on average, while Abbe numbers were about a quarter too high, and absorption near the edge was often only half the measured."}, "notes": ["The onsets share the error of HSE06's gap. In our tests on 150 semiconductors to which it gave 1 to 4 eV, HSE06 missed the measured gap by 0.3 eV on average, and was up to about 1 eV too narrow in ionic ones.", "The remaining notes are on the crystal's structure and ground state.", "The gap in r²SCAN is typically 20 to 30% too narrow, by our tests."], "structure": {"cell": {"a": 6.285, "b": 10.744, "c": 4.877}, "sites": [["K", "8j", 0.1441, 0.3441, 0], ["Si", "4a", 0, 0, 0.25], ["N", "8j", 0.1483, 0.0834, 0]], "relaxed_in": "r²SCAN", "starting_structure": "a calculated one, made by putting other elements into a structure from the Materials Project or the Crystallography Open Database and relaxing it with the learned potential PET-OMat"}, "values": {"refractive_index_at_long_wavelengths": 1.87, "electronic_permittivity": 3.49, "refractive_index_at_589_nm": 1.91, "refractive_index_at_589_nm_by_polarisation": {"along a": 1.92, "along b": 1.87, "along c": 1.94}, "birefringence_at_long_wavelengths": 0.065, "birefringence_at_589_nm": 0.07, "abbe_number": 28, "onset_of_direct_absorption_at_1_per_μm_eV": 4.52, "onset_above_band_gap_eV": 1.31, "onset_of_direct_absorption_at_10_per_μm_eV": 5.05, "direct_absorption_at_589_nm_per_μm": 0, "efficiency_of_an_ideal_solar_cell_0.5_μm_thick_by_direct_absorption_percent": 0.0}, "ground_state": {"method": "r²SCAN", "program": "dft", "energy_above_hull_meV_per_atom": 6, "magnetic_order": "none"}, "notes_on_the_results": {"notes": ["Every transition is moved up by 0.67 eV, which makes the least direct gap 3.52 eV, as in HSE06. The band gap in HSE06 is 3.22 eV, and without phonons nothing is absorbed between the two.", "The transition across r²SCAN's least direct gap, at Γ, is forbidden or nearly so: its Kane energy 2|p|²/m is under 0.01 eV. The first transition at that point whose mean Kane energy is 1 eV or more lies 1.00 eV higher.", "Direct absorption that is under 1 per μm, but can still matter in a thick piece, begins at the least direct gap of 3.52 eV.", "The polarisations' onsets lie close together: their spread, from where one reaches 1 per μm to where all do, is 0.05 eV.", "Up to 11 eV, the mean ε₂, smoothed by 0.1 eV, has peaks of 4.6 at 6.5 eV and 3.9 at 8.5 eV."]}, "run_times": {"this_property": ["HSE06 single point with band energies (10 atoms, 75 k-points, bands at 2 k-points): 10 s on 16 vCPUs (AMD EPYC).", "r²SCAN single point with independent-particle optics (10 atoms, 120 k-points, 60-point k-mesh for the optics, 66 bands, k·p interpolation between the k-points): 52 s on 4 vCPUs (Intel Xeon).", "r²SCAN single point with independent-particle optics (10 atoms, 120 k-points, 1 k-point for the optics, 18 empty bands): 6 s on 4 vCPUs (AMD EPYC).", "Together these used 6.5 vCPU-minutes."]}}